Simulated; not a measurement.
{"formula": "Ca2LaIrO6", "space_group": "P2_1/c", "property": "electric field gradients and quadrupole couplings", "method": {"name": "r²SCAN", "program": "dft", "known_error": "These runs use the DFT code's usual PAW data, as the ground state did."}, "notes": ["The gradients are for atoms at rest. Vzz is the tensor's principal value of largest size. A coupling is the size of eQVzz/h, for the isotope's tabulated quadrupole moment Q (Stone, IAEA, INDC(NDS)-0833, 2021). A site's number counts its element's sites in the structure's order.", "Spin–orbit coupling is left out, which can move the gradients at and beside Ir. In our tests it moved some heavy elements' by next to nothing, and Bi's in Bi₂Se₃ by over half.", "The gradients are those of the magnetic state, whose order, uneven filling of the orbitals or slight distortion can give a site a gradient or an asymmetry that the structure's symmetry forbids. Where it makes a site's atoms differ, the largest is given. An NQR line leaves out the hyperfine field of that order, which would split it.", "The gradient at Ir depends on how its open d shell is filled, which spin–orbit coupling, left out here, can change. In our tests on four salts of Fe with nearly degenerate d orbitals, the splittings were mostly 1.6 to 3 times too large.", "The remaining notes are on the crystal's structure and ground state.", "Without a U, r²SCAN can turn an insulating oxide or halide with moments into a metal.", "The magnetic orders were compared without spin–orbit coupling, which is strong on Ir, and can change which is lowest.", "r²SCAN can give a metal moments that are too large, or that the real one lacks, and can choose the wrong order."], "caution": "Some of these results are doubtful; see the notes after them.", "values": {"sites": {"Ca": {"Vzz_1e21_V_per_m2": -3.43, "asymmetry": 0.72, "isotope": "43Ca", "quadrupole_coupling_size_MHz": 3.38, "highest_NQR_line_MHz": 0.684}, "La": {"Vzz_1e21_V_per_m2": -16.4, "asymmetry": 0.53, "isotope": "139La", "quadrupole_coupling_size_MHz": 81.5, "highest_NQR_line_MHz": 17.0}, "Ir": {"Vzz_1e21_V_per_m2": 25.9, "asymmetry": 0.16, "Vzz_axis": "towards a neighbouring O", "isotope": "191Ir", "quadrupole_coupling_size_MHz": 511, "highest_NQR_line_MHz": 257}, "O1": {"Vzz_1e21_V_per_m2": 8.58, "asymmetry": 0.18, "isotope": "17O", "quadrupole_coupling_size_MHz": 5.31, "highest_NQR_line_MHz": 1.58}, "O2": {"Vzz_1e21_V_per_m2": 7.46, "asymmetry": 0.24, "isotope": "17O", "quadrupole_coupling_size_MHz": 4.62, "highest_NQR_line_MHz": 1.37}, "O3": {"Vzz_1e21_V_per_m2": 6.39, "asymmetry": 0.33, "isotope": "17O", "quadrupole_coupling_size_MHz": 3.96, "highest_NQR_line_MHz": 1.16}}}, "structure": {"cell": {"a": 5.61, "b": 5.961, "c": 9.981, "beta": 124.8}, "sites": [["Ca", "4e", 0.244, 0.0519, 0.734], ["La", "2a", 0, 0, 0], ["Ir", "2d", 0.5, 0, 0.5], ["O", "4e", 0.1555, 0.0734, 0.2744], ["O", "4e", 0.2512, 0.6706, 0.0464], ["O", "4e", 0.4236, 0.2303, 0.0788]], "relaxed_in": "r²SCAN", "starting_structure": "a calculated one from the Open Quantum Materials Database"}, "ground_state": {"method": "r²SCAN", "program": "dft", "energy_above_hull_meV_per_atom": 91, "magnetic_order": "ferromagnetic", "kind_of_order_is_decided_in_this_method": false}, "notes_on_the_results": {"notes": ["By Löwdin's projections in the DFT code, Ir's d orbitals hold 6.73 electrons, and dxy + dx²−y² − (dxz + dyz)/2 − dz² is +0.47, with z along the axis of Vzz. These counts move charge from anions to cations, so they compare only between sites with like neighbours, and to about 0.03 electron. A positive imbalance makes Vzz more positive, but uneven p orbitals, which aren't counted, often outweigh it.", "The gradient at Ir is less sure than the known error says.", "At Ca, La, O1, O2 and O3, a coarser mesh of k-points may change the gradient by up to a quarter, or by 0.04 × 10²¹ V/m² where it is small.", "The remaining notes are on the crystal's structure and ground state.", "The magnetic order is undecided, since the lowest states are too close to rank with confidence.", "The gap depends on the order: in r²SCAN and on the same k-points, another state, with opposed spins and no net moment, has a gap of 0.41 eV.", "By the formula's charges, its Ir has four 5d electrons, and in an octahedron spin–orbit coupling usually leaves such an ion with no moment (J = 0). So the real crystal may well have no moments on Ir, and no order of them. In our tests K₂OsBr₆ and Ba₂YIrO₆ kept their moments even with the coupling, though both are really non-magnetic (Warzanowski et al., doi:10.1103/PhysRevB.108.125120, 2023; and Hammerath et al., arXiv:1707.06027, 2017)."]}, "run_times": {"this_property": ["r²SCAN single point with electric field gradients (20 atoms, 672 k-points, spin-polarised): 91 s on 16 vCPUs (Intel Xeon).", "r²SCAN single point with electric field gradients on a coarser k-mesh as a check (20 atoms, 336 k-points, spin-polarised): 33 s on 16 vCPUs (Intel Xeon).", "r²SCAN single point (20 atoms, 384 k-points, spin-polarised): 1.8 min on 16 vCPUs (Intel Xeon).", "Together these used 61 vCPU-minutes."]}}